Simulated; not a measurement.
{"formula": "Sc2Zr4Ti", "space_group": "R3m", "property": "Bader charges", "method": {"name": "r²SCAN, with Bader's analysis of the density", "program": "our DFT code", "known_error": "In our tests on over 100 crystals, our DFT code's and VASP's mean charges of an element differed by 0.01 e in the median, and by about 0.3 e at most, in perchlorates, where our DFT code's match a calculation with all the electrons."}, "notes": ["Sites are numbered by element in the order of the structure's list, and are given only where an element's atoms differ by 0.05 e or more.", "A Bader charge is not an oxidation state: in a salt it's usually smaller, and in an alloy it also counts how the atoms share the space.", "Our own script averages the atoms' charges, and gives any maximum of the density on a bond between two like atoms of a non-metal or metalloid to those atoms.", "Electrons between the atoms, as in an electride, count as an atom's unless the density has a maximum there."], "caution": "The crystal's structure or ground state is in some doubt; see the notes after the results.", "structure": {"cell": {"a": 3.22, "c": 53.632}, "sites": [["Sc", "3a", 0, 0, 0], ["Sc", "3a", 0, 0, 0.0974], ["Zr", "3a", 0, 0, 0.1947], ["Zr", "3a", 0, 0, 0.2826], ["Zr", "3a", 0, 0, 0.7158], ["Zr", "3a", 0, 0, 0.813], ["Ti", "3a", 0, 0, 0.9056]], "relaxed_in": "r²SCAN", "starting_structure": "a calculated one from the Alexandria database"}, "values": {"mean_charges_e": {"Sc": 0.97, "Zr": -0.5, "Ti": 0.23}, "charges_of_unlike_sites_e": {"Zr1": 0.05, "Zr2": -0.54, "Zr3": -1.08, "Zr4": -0.44}, "mean_basin_volumes_Å3": {"Sc": 15.6, "Zr": 27.6, "Ti": 18.1}, "electrons_outside_the_atoms_per_formula_unit": 0.17}, "ground_state": {"method": "r²SCAN", "program": "our DFT code", "energy_above_hull_meV_per_atom": 75, "magnetic_order": "ferromagnetic", "kind_of_order_is_decided_in_this_method": false}, "notes_on_the_results": {"notes": ["The density has maxima away from the nuclei, whose 0.17 electrons per formula unit belong to no atom.", "The remaining notes are on the crystal's structure and ground state.", "The magnetic order is undecided, since the lowest states are too close to rank with confidence. DFT often gives a metal weak moments that the real one lacks, so this one's may not be real."]}, "run_times": {"this_property": ["Our DFT code, r²SCAN single point with Bader charges (7 atoms, 722 k-points, spin-polarised): 69 s on 16 vCPUs (AMD EPYC)."]}}